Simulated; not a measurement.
{"material": "Cd(0001) on Mo₂C(111) (ζ-Fe₂N structure)", "family": "metal films on conducting carbides and nitrides", "design": {"metal": "Cd(0001)", "substrate": "Mo2C(111)"}, "interface": "Cd(0001) on Mo₂C(111) (ζ-Fe₂N structure)", "metal_structure": "hcp", "model": "A clean film on a clean face, at 0 K. It is strained to a common cell with at least six of its atoms to a layer, and never to a smaller one or a multiple of that, even where the two lattices match, so it usually meets the face at many different sites. The work of adhesion is the work to part them, or twice the metal's surface energy if that is less. The contact angle follows from it by the Young–Dupré equation.", "method": "r²SCAN+rVV10 with PAW at 450 eV, in the DFT code. The learned potential PET-MAD searched for the face's reconstruction and the film's placing, and DFT relaxed the lowest that it found, with the ceramic's lower half held and the film's outer layers rigid. There is no dipole correction. Each material's crystal and surface energy, and an insulator's band edges, were calculated once beforehand, and aren't among this design's timed runs.", "check_against_measurements": {"summary": "The work of adhesion was compared with published wetting, mostly read at second hand (Samsonov 1980, Xiao 1996, Nicholas 1998, Frage 2002, and others). Nearly all is of liquid drops, whose works were divided by 0.78, the median ratio of the liquids' measured tensions to the calculated surface energies. Only six pairs on these crystals were scored, too few for a verdict. Changes between Ag, Cu, Co and Ni on TiN were 0.89 J/m² off, against 1.68 for predicting none. The one change of substrate was 2.7 J/m² off, against a single doubtful angle for Co on ZrN, so the least change is supported only for a change of metal. On TiN and TiC, Ag, Cu, Co and Sn came out 0.5 to 1.2 J/m² too high. Pairs that reacted in the laboratory or were disputed were left out, though some are allowed here, such as Co on TiC. The angle was not scored, and the height is unchecked. Those six are all on the rock salt structure. Two that were found later, Cu on Mo₂C and Ag on Ti₂SnC, were missed by 0.1 and 0.2 J/m². The second was calculated to wet fully, so its value is just twice silver's surface energy. The other structures are unchecked, as are films of Sb, Bi and compounds.", "properties": {"work of adhesion": {"bar": "missed, with an error in a change of 1.30 J/m² where at most 0.45 was allowed, on 4 independent changes where 8 were needed", "least_change_taken_as_resolved": "1.5 J/m²"}}}, "caution": "Some of these results are doubtful; see the notes after them.", "work_of_adhesion_J_per_m2": 0.92, "work_to_part_J_per_m2": 2.29, "work_to_part_before_sides_relax_J_per_m2": 3.06, "work_to_part_by_PET_MAD_J_per_m2": 1.65, "given_back_as_sides_relax_J_per_m2": {"film": 0.47, "ceramic": 0.3}, "contact_angle_degrees": 0, "metal_surface_energy_J_per_m2": 0.46, "ceramic_surface_energy_mean_of_both_faces_J_per_m2": 3.09, "first_layer_above_highest_ceramic_atom_angstrom": 1.54, "first_layer_to_nearest_ceramic_atom": {"Cd–Mo": {"least_angstrom": 2.89, "mean_angstrom": 3.02, "film_atoms": 13, "film_atoms_near_the_least": 12, "near_means_within_angstrom": 0.35}, "Cd–C": {"least_angstrom": 2.41, "mean_angstrom": 3.09, "film_atoms": 13, "film_atoms_near_the_least": 6, "near_means_within_angstrom": 0.35}}, "in_the_top_angstrom_of_a_cell_of_the_bare_face": "3 Mo and 2 C", "area_angstrom2": 98.0, "film_principal_strains": [0.0336, -0.0449], "angle_as_laid_between_film_shortest_in_plane_bond_and_face_shortest_repeat_degrees": 10.2, "k_mesh": [4, 2, 1], "crystals": ["Mo₂C is indexed in Pbcn, with a = 4.718 Å, b = 6.040 Å, c = 5.197 Å, as DFT relaxed it. It started from the Materials Project's entry mp-1552, which PET-MAD relaxed first."], "structure_relaxed_by_PET_MAD": {"cell_angstrom": [[-3.171, 6.978, 0.0], [-10.868, -6.978, 0.0], [0.0, 0.0, 29.941]], "elements": ["Mo", "Mo", "Mo", "Mo", "Mo", "Mo", "C", "C", "C", "C", "Mo", "Mo", "Mo", "Mo", "C", "C", "C", "C", "Mo", "Mo", "Mo", "Mo", "Mo", "Mo", "Mo", "Mo", "Mo", "Mo", "Mo", "Mo", "C", "C", "C", "C", "Mo", "Mo", "Mo", "Mo", "C", "C", "C", "C", "Mo", "Mo", "Mo", "Mo", "Mo", "Mo", "Mo", "Mo", "Mo", "Mo", "Mo", "Mo", "C", "C", "C", "C", "Mo", "Mo", "Mo", "Mo", "C", "C", "C", "C", "Mo", "Mo", "Mo", "Mo", "Mo", "Mo", "Cd", "Cd", "Cd", "Cd", "Cd", "Cd", "Cd", "Cd", "Cd", "Cd", "Cd", "Cd", "Cd", "Cd", "Cd", "Cd", "Cd", "Cd", "Cd", "Cd", "Cd", "Cd", "Cd", "Cd", "Cd", "Cd", "Cd", "Cd", "Cd", "Cd", "Cd", "Cd", "Cd", "Cd", "Cd", "Cd", "Cd", "Cd", "Cd", "Cd", "Cd", "Cd", "Cd", "Cd", "Cd", "Cd", "Cd", "Cd", "Cd", "Cd", "Cd", "Cd"], "positions_angstrom": [[-4.272, 0.836, 5.5], [-11.291, 0.836, 5.5], [-1.466, 0.463, 6.064], [-8.486, 0.463, 6.064], [-6.262, -1.49, 6.278], [-13.281, -1.49, 6.278], [-2.832, 2.102, 6.064], [-9.851, 2.102, 6.064], [-4.445, 5.328, 6.086], [-8.293, -1.649, 6.086], [-3.3, -1.716, 6.608], [-10.319, -1.716, 6.608], [-4.332, 3.382, 6.91], [-8.18, -3.595, 6.91], [-6.412, 3.217, 6.891], [-10.26, -3.76, 6.891], [-4.776, -0.235, 7.039], [-11.796, -0.235, 7.039], [-1.436, 3.144, 7.264], [-8.456, 3.144, 7.264], [-6.292, 1.204, 7.472], [-10.14, -5.774, 7.472], [-3.293, 0.91, 8.03], [-10.313, 0.91, 8.03], [-4.332, 6.031, 8.271], [-8.18, -0.946, 8.271], [-5.282, -1.238, 8.809], [-12.301, -1.238, 8.809], [-6.242, 3.809, 9.06], [-10.09, -3.168, 9.06], [-6.734, 0.193, 9.286], [-10.583, -6.784, 9.286], [-5.149, -3.296, 9.286], [-12.168, -3.296, 9.286], [-3.379, 3.549, 9.51], [-7.227, -3.429, 9.51], [-1.127, 1.665, 9.877], [-8.151, 1.663, 9.882], [-3.214, 1.52, 10.062], [-10.23, 1.502, 10.072], [-4.824, 4.984, 10.071], [-8.681, -2.009, 10.094], [-5.298, 1.388, 10.269], [-9.138, -5.601, 10.284], [-3.076, -0.526, 10.566], [-10.116, -0.555, 10.595], [-3.371, 6.148, 11.045], [-7.22, -0.843, 11.047], [-5.034, -2.659, 11.3], [-12.049, -2.681, 11.325], [-5.21, 3.968, 11.877], [-9.044, -3.01, 11.926], [-3.065, 2.029, 12.089], [-10.077, 2.008, 12.097], [-3.533, -1.569, 12.334], [-10.563, -1.609, 12.406], [-5.114, 1.944, 12.36], [-8.96, -5.043, 12.371], [-7.181, 1.801, 12.503], [-11.041, -5.191, 12.458], [-5.04, -0.086, 12.735], [-12.071, -0.112, 12.797], [-3.243, 6.794, 13.164], [-7.064, -0.189, 13.132], [-1.668, 3.125, 13.14], [-8.665, 3.193, 13.066], [-2.095, -0.344, 13.232], [-9.11, -0.365, 13.255], [-3.067, 4.71, 13.379], [-6.846, -2.241, 13.473], [-4.09, -2.598, 13.97], [-11.2, -2.654, 14.042], [-9.401, 2.155, 15.092], [-7.475, 0.062, 15.752], [-8.94, 4.648, 16.37], [-12.698, 1.794, 15.008], [-10.68, -0.221, 15.754], [-11.876, 4.467, 15.622], [-13.132, -1.487, 16.132], [-11.127, -3.554, 16.801], [-15.88, -2.127, 15.722], [-13.691, -4.384, 15.427], [-15.153, 0.592, 16.364], [-16.597, -4.749, 15.142], [-14.904, -7.057, 15.547], [-10.796, 2.182, 17.837], [-8.772, -0.008, 18.672], [-9.844, 4.77, 19.127], [-13.718, 1.562, 19.0], [-11.671, -0.527, 18.722], [-9.53, -2.73, 19.041], [-14.838, -1.07, 18.836], [-12.852, -3.215, 19.054], [-17.758, -1.634, 18.407], [-15.764, -3.778, 18.461], [-13.829, -5.912, 18.883], [-7.819, 2.63, 18.755], [-16.691, -6.476, 18.126], [-9.072, 1.549, 21.656], [-7.016, -0.598, 21.656], [-8.132, 4.233, 21.656], [-12.068, 1.012, 21.656], [-10.012, -1.135, 21.656], [-11.127, 3.696, 21.656], [-13.008, -1.671, 21.656], [-10.952, -3.818, 21.656], [-16.003, -2.208, 21.656], [-13.948, -4.355, 21.656], [-15.063, 0.476, 21.656], [-16.944, -4.892, 21.656], [-14.888, -7.039, 21.656], [-10.755, 2.086, 24.441], [-8.7, -0.061, 24.441], [-9.815, 4.769, 24.441], [-13.751, 1.549, 24.441], [-11.696, -0.598, 24.441], [-9.64, -2.745, 24.441], [-14.692, -1.135, 24.441], [-12.636, -3.282, 24.441], [-17.687, -1.671, 24.441], [-15.632, -3.818, 24.441], [-13.576, -5.965, 24.441], [-7.76, 2.622, 24.441], [-16.572, -6.502, 24.441]]}, "structure_relaxed_by_DFT": {"cell_angstrom": [[-3.171, 6.978, 0.0], [-10.868, -6.978, 0.0], [0.0, 0.0, 29.941]], "elements": ["Mo", "Mo", "Mo", "Mo", "Mo", "Mo", "C", "C", "C", "C", "Mo", "Mo", "Mo", "Mo", "C", "C", "C", "C", "Mo", "Mo", "Mo", "Mo", "Mo", "Mo", "Mo", "Mo", "Mo", "Mo", "Mo", "Mo", "C", "C", "C", "C", "Mo", "Mo", "Mo", "Mo", "C", "C", "C", "C", "Mo", "Mo", "Mo", "Mo", "Mo", "Mo", "Mo", "Mo", "Mo", "Mo", "Mo", "Mo", "C", "C", "C", "C", "Mo", "Mo", "Mo", "Mo", "C", "C", "C", "C", "Mo", "Mo", "Mo", "Mo", "Mo", "Mo", "Cd", "Cd", "Cd", "Cd", "Cd", "Cd", "Cd", "Cd", "Cd", "Cd", "Cd", "Cd", "Cd", "Cd", "Cd", "Cd", "Cd", "Cd", "Cd", "Cd", "Cd", "Cd", "Cd", "Cd", "Cd", "Cd", "Cd", "Cd", "Cd", "Cd", "Cd", "Cd", "Cd", "Cd", "Cd", "Cd", "Cd", "Cd", "Cd", "Cd", "Cd", "Cd", "Cd", "Cd", "Cd", "Cd", "Cd", "Cd", "Cd", "Cd", "Cd", "Cd"], "positions_angstrom": [[-4.272, 0.836, 5.5], [-11.291, 0.836, 5.5], [-1.466, 0.463, 6.064], [-8.486, 0.463, 6.064], [-6.262, -1.49, 6.278], [-13.281, -1.49, 6.278], [-2.832, 2.102, 6.064], [-9.851, 2.102, 6.064], [-4.445, 5.328, 6.086], [-8.293, -1.649, 6.086], [-3.3, -1.716, 6.608], [-10.319, -1.716, 6.608], [-4.332, 3.382, 6.91], [-8.18, -3.595, 6.91], [-6.412, 3.217, 6.891], [-10.26, -3.76, 6.891], [-4.776, -0.235, 7.039], [-11.796, -0.235, 7.039], [-1.436, 3.144, 7.264], [-8.456, 3.144, 7.264], [-6.292, 1.204, 7.472], [-10.14, -5.774, 7.472], [-3.293, 0.91, 8.03], [-10.313, 0.91, 8.03], [-4.332, 6.031, 8.271], [-8.18, -0.946, 8.271], [-5.282, -1.238, 8.809], [-12.301, -1.238, 8.809], [-6.242, 3.809, 9.06], [-10.09, -3.168, 9.06], [-6.734, 0.193, 9.286], [-10.583, -6.784, 9.286], [-5.149, -3.296, 9.286], [-12.168, -3.296, 9.286], [-3.379, 3.549, 9.51], [-7.227, -3.429, 9.51], [-1.117, 1.669, 9.898], [-8.14, 1.664, 9.891], [-3.197, 1.528, 10.079], [-10.216, 1.526, 10.08], [-4.829, 4.976, 10.077], [-8.683, -2.005, 10.088], [-5.291, 1.394, 10.282], [-9.136, -5.583, 10.276], [-3.092, -0.538, 10.545], [-10.114, -0.541, 10.562], [-3.362, 6.126, 11.045], [-7.205, -0.858, 11.045], [-5.035, -2.623, 11.296], [-12.065, -2.617, 11.312], [-5.244, 3.99, 11.856], [-9.086, -2.974, 11.888], [-3.069, 2.057, 12.116], [-10.083, 2.053, 12.118], [-3.551, -1.56, 12.347], [-10.573, -1.556, 12.369], [-5.147, 1.936, 12.302], [-9.002, -5.043, 12.288], [-7.221, 1.816, 12.489], [-11.077, -5.151, 12.46], [-5.06, -0.086, 12.76], [-12.095, -0.086, 12.769], [-3.265, 6.776, 13.098], [-7.093, -0.213, 13.1], [-1.654, 3.266, 13.076], [-8.658, 3.256, 13.067], [-2.142, -0.27, 13.198], [-9.145, -0.285, 13.224], [-3.121, 4.702, 13.534], [-6.917, -2.279, 13.519], [-4.048, -2.617, 13.988], [-11.133, -2.585, 14.04], [-9.113, 2.084, 15.156], [-6.882, 0.407, 15.474], [-8.948, 4.706, 16.283], [-11.951, 2.577, 14.596], [-11.051, -0.025, 15.575], [-11.952, 5.186, 15.836], [-13.021, -2.125, 16.326], [-10.763, -3.878, 16.606], [-15.905, -1.894, 15.876], [-13.092, -4.873, 15.137], [-13.963, 0.407, 15.445], [-15.933, -4.445, 14.681], [-14.881, -7.049, 15.576], [-10.683, 2.034, 17.846], [-8.605, -0.072, 18.686], [-9.684, 4.634, 18.997], [-13.586, 1.432, 18.861], [-11.516, -0.652, 18.617], [-9.372, -2.817, 18.836], [-14.688, -1.14, 18.644], [-12.61, -3.354, 18.909], [-17.621, -1.682, 18.509], [-15.623, -3.878, 18.698], [-13.533, -5.938, 18.15], [-7.681, 2.562, 18.219], [-16.541, -6.566, 18.289], [-8.925, 1.492, 21.394], [-6.869, -0.655, 21.394], [-7.985, 4.176, 21.394], [-11.921, 0.955, 21.394], [-9.865, -1.192, 21.394], [-10.981, 3.639, 21.394], [-12.861, -1.728, 21.394], [-10.805, -3.875, 21.394], [-15.857, -2.265, 21.394], [-13.801, -4.412, 21.394], [-14.917, 0.418, 21.394], [-16.797, -4.949, 21.394], [-14.741, -7.096, 21.394], [-10.609, 2.029, 24.18], [-8.553, -0.118, 24.18], [-9.669, 4.712, 24.18], [-13.605, 1.492, 24.18], [-11.549, -0.655, 24.18], [-9.493, -2.802, 24.18], [-14.545, -1.192, 24.18], [-12.489, -3.339, 24.18], [-17.541, -1.728, 24.18], [-15.485, -3.875, 24.18], [-13.429, -6.022, 24.18], [-7.613, 2.565, 24.18], [-16.425, -6.559, 24.18]]}, "work_of_adhesion_is_capped": "The calculated work to part is larger than the metal's own work of cohesion, so the work of adhesion is the latter. The work to part is the interface's, and a margin of under about 0.1 J/m² doesn't settle which would break first.", "notes_on_the_results": {"warnings": ["The first layer's atoms have moved sideways against one another by 0.9 Å in rms, so that layer has turned or rearranged under the rest of the film, and the results are for that structure. In PET-MAD this placing takes 1.65 J/m² to part, against a median of 1.66 for all 16."]}, "run_times": ["search of a film's placings with PET-MAD (124 atoms): 129 s on 16 vCPUs (AMD EPYC).", "r²SCAN+rVV10 relaxation of a slab, 6 runs (52 to 124 atoms): 132 to 2,653 s each on 16 vCPUs (AMD EPYC, Intel Xeon)."]}